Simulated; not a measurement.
{"formula": "ZrSnF6", "space_group": "P2/c", "property": "Seebeck coefficient against doping and temperature", "of": {"carriers": "electrons"}, "method": {"name": "Boltzmann equation at a constant relaxation time, on HSE06's bands with spin–orbit coupling, as our own script fitted them to its levels and r²SCAN's", "program": "The DFT code and BoltzTraP2 26.3.1"}, "notes": ["BoltzTraP2 interpolated the bands from 192 k-points that symmetry leaves distinct, and misses further points near the edges by about 1 meV.", "Each mass is that of one parabolic band with as many electrons and the same conductivity or Seebeck coefficient.", "While one sign of carrier conducts, the coefficient depends on how the relaxation time changes with energy, and not on its length. The second set of values has scattering in proportion to the density of states, which in doped crystals missed measurements by more, nearly always falling short, and sometimes had the wrong sign.", "Doping only moves the Fermi level in the static crystal's bands, which is crude at 10²¹ per cm³. Phonon drag and polarons are left out, and whether the crystal can be so doped or so heated isn't calculated.", "The remaining notes are on the crystal's structure and ground state.", "The gap of a halide in r²SCAN+rVV10 is typically 25 to 35% too narrow, by our tests."], "caution": "Some of these results are doubtful; see the notes after them.", "structure": {"cell": {"a": 6.614, "b": 5.128, "c": 7.319, "beta": 120.01}, "sites": [["Zr", "2e", 0, 0.02, 0.25], ["Sn", "2f", 0.5, 0.5294, 0.25], ["F", "4g", 0.1074, 0.1955, 0.0262], ["F", "4g", 0.2351, 0.3075, 0.4157], ["F", "4g", 0.3083, 0.1689, 0.8099]], "relaxed_in": "r²SCAN+rVV10", "starting_structure": "a measured one from the Crystallography Open Database"}, "values": {"net_doping_per_cm3": [1e+18, 1e+19, 1e+20, 1e+21], "seebeck_coefficient_microvolt_per_K": {"300 K": [-572, -375, -191, -67], "600 K": [-673, -475, -282, -106], "900 K": [-719, -521, -324, -133]}, "seebeck_coefficient_with_scattering_by_density_of_states_microvolt_per_K": {"300 K": [-511, -314, -134, -56], "600 K": [-613, -415, -225, -78], "900 K": [-668, -470, -275, -97]}, "seebeck_coefficient_by_axis_microvolt_per_K": {"best conducting": {"300 K": [-576, -379, -195, -69], "600 K": [-679, -481, -287, -111], "900 K": [-725, -527, -330, -139]}, "second": {"300 K": [-569, -372, -186, -67], "600 K": [-667, -469, -275, -93], "900 K": [-705, -506, -309, -111]}, "third": {"300 K": [-547, -350, -160, -11], "600 K": [-618, -420, -223, -43], "900 K": [-661, -463, -266, -85]}}, "conductivity_over_relaxation_time_1e18_per_ohm_m_s": {"300 K": [0.023, 0.23, 2.2, 21], "600 K": [0.021, 0.21, 2.1, 20], "900 K": [0.019, 0.19, 1.9, 17]}, "conductivity_over_relaxation_time_by_axis_1e18_per_ohm_m_s": {"best conducting": {"300 K": [0.049, 0.49, 4.9, 49], "600 K": [0.048, 0.48, 4.8, 47], "900 K": [0.045, 0.45, 4.5, 42]}, "second": {"300 K": [0.013, 0.13, 1.3, 12], "600 K": [0.012, 0.12, 1.2, 11], "900 K": [0.011, 0.1, 1.0, 8.8]}, "third": {"300 K": [0.005, 0.05, 0.45, 1.9], "600 K": [0.0034, 0.034, 0.31, 1.6], "900 K": [0.0024, 0.023, 0.22, 1.4]}}, "fermi_level_above_the_conduction_band_bottom_eV": {"300 K": [-0.11, -0.04, 0.03, 0.17], "600 K": [-0.27, -0.15, -0.02, 0.16], "900 K": [-0.46, -0.28, -0.1, 0.13]}, "conductivity_mass_in_electron_masses": {"300 K": [1.2, 1.3, 1.3, 1.4], "600 K": [1.3, 1.3, 1.3, 1.4], "900 K": [1.5, 1.5, 1.5, 1.6]}, "seebeck_mass_in_electron_masses": {"300 K": [1.8, 1.8, 1.9, 2.3], "600 K": [2.0, 2.0, 2.0, 1.9], "900 K": [1.9, 1.9, 1.9, 1.7]}, "highest_power_factor_over_relaxation_time_1e10_W_per_m_K2_s": {"300 K": 11, "600 K": 25, "900 K": 33}, "doping_at_that_power_factor_per_cm3": {"300 K": 6e+20, "600 K": 5e+20, "900 K": 6e+20}, "seebeck_coefficient_at_that_power_factor_microvolt_per_K": {"300 K": -90, "600 K": -151, "900 K": -174}, "with_a_coefficient_of_at_least_100_microvolt_per_K": {"highest_power_factor_over_relaxation_time_1e10_W_per_m_K2_s": {"300 K": 10}, "doping_at_that_power_factor_per_cm3": {"300 K": 5e+20}, "seebeck_coefficient_at_that_power_factor_microvolt_per_K": {"300 K": -102}}, "gap_of_these_bands_eV": 5.0}, "ground_state": {"method": "r²SCAN+rVV10", "program": "dft", "energy_above_hull_meV_per_atom": 0, "magnetic_order": "none"}, "notes_on_the_results": {"notes": ["The bands are r²SCAN's, corrected by a fit to HSE06's own levels at 53 k-points. Near the edges the fit misses a point that is left out of it by about 8 meV, on average.", "The bands have a gap of 5.00 eV, against a gap of 4.24 eV in r²SCAN with spin–orbit coupling.", "Within 0.3 eV of their bottom, the conduction bands have minima at the zone-boundary point k = (0.5, 0.5, 0) (one valley). Here k is in the reciprocal axes of the conventional cell. Valleys with a barrier of under 15 meV between them count as one.", "The values without an axis are for grains of all orientations side by side. In so low a symmetry the axes are the conductivity's principal ones, which are found anew at each doping and temperature. It can conduct under 5% as well along the third as it does at best, so the coefficient there is of little use.", "The highest power factor is sought among the dopings of 10¹⁷ to 10²¹ per cm³ that give the coefficient the carriers' own sign, and leave the Fermi level within 0.5 eV of the gap. At 300 K its coefficient is under 100 μV/K in size, so the carriers' own conduction of heat would leave a poor thermoelectric.", "The remaining notes are on the crystal's structure and ground state.", "Only estimates put some other structures of this formula higher, so one may still be lower. They rest partly on a stored DFT result in the DFT code's r²SCAN, shifted by a fit to the scale of the DFT code's r²SCAN+rVV10, and partly on a structure that a learned potential relaxed, and DFT didn't."], "on_the_method": {"known_error": "In our only tests with gaps over 1 eV in r²SCAN, on three oxides and TiCoSb, whose gaps reach 2.2 eV, it fell short of all 14 measured coefficients, typically by a third."}}, "run_times": {"this_property": ["r²SCAN single point (16 atoms, 48 k-points): 8 s on 4 vCPUs (AMD EPYC).", "r²SCAN single point (16 atoms, 180 k-points): 6 s on 16 vCPUs (AMD EPYC).", "r²SCAN single point with band energies (16 atoms, 48 k-points, bands at 103 k-points): 12 s on 16 vCPUs (Intel Xeon).", "r²SCAN single point with band energies, 2 runs (16 atoms, 48 k-points): 11 s (bands at 18 k-points) and 12 s (bands at 33 k-points) on 4 vCPUs (AMD EPYC).", "r²SCAN+SOC single point with band energies, 6 runs (16 atoms, 48 k-points): from 13 s (bands at 11 k-points) to 31 s (bands at 59 k-points) on 16 vCPUs (AMD EPYC), summing to 2.1 min.", "Gaussian-process model of a hybrid's correction to the bands, 4 runs: 1 s each on 4 vCPUs (AMD EPYC), summing to 4 s.", "HSE06+SOC single point with band energies, 3 runs (16 atoms, 24 k-points, light settings): from 1.8 min (bands at 12 k-points) to 2.7 min (bands at 18 k-points) on 16 vCPUs (AMD EPYC), summing to 6.5 min.", "BoltzTraP2, band interpolation and Boltzmann transport (16 atoms, 6 bands, 192 irreducible k-points): 6 s on 4 vCPUs (AMD EPYC).", "BoltzTraP2, band interpolation and search for valleys (16 atoms, 6 bands, 192 irreducible k-points): 4 s on 4 vCPUs (AMD EPYC).", "Together these used 2.4 vCPU-hours."]}}